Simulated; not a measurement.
{"formula": "CsBiF6", "space_group": "R-3", "property": "point defect", "of": {"defect": "Zr on Bi's site"}, "method": {"name": "r²SCAN supercell at one k-point, searched from several starting structures in PBEsol, relaxed in VASP, given its energies by single points in our DFT code, corrected for its size, and set against HSE06's band edges", "program": "VASP 6.6.1 for the supercells' structures, with our DFT code for their energies, our DFT code for the band edges and the permittivity, and pydefect 0.10.1 for the correction", "known_error": "Twenty-four acceptors' levels were 0.26 eV from measured ones on average, and mostly too deep; formation energies were 0.5 eV off for Schottky and Frenkel pairs, nearly all in halides, and a like calculation of neutral oxygen vacancies was 0.8 eV off. All those tests but the oxygen vacancies' had VASP's energies for the supercells, and not our DFT code's. The cells weren't relaxed again in our DFT code, which would usually change the energies only slightly. A capture's relaxation and emission peak are more sensitive to that."}, "notes": ["Charges from +1 to −1 were calculated, in a supercell of 48 atoms whose images lie 9.6 Å apart. There, at one mean-value k-point, away from Γ, VASP relaxed twelve defect structures with PBEsol, and then, with r²SCAN, the best at each charge that the defect held. A relaxation stops, often at its first step in the second functional, once it is predicted to gain under 4 meV more in the first or 8 meV in the second, and that gain is counted. One that runs out of steps may have up to 50 meV left. The size correction (after Kumagai and Oba) uses a static permittivity of 5.0 to 5.3 by axis.", "The remaining notes are on the crystal's structure and ground state.", "The gap of a halide in r²SCAN is typically 25 to 35% too narrow, by our tests."], "caution": "Some of these results are doubtful; see the notes after them.", "values": {"host_band_gap_eV": 5.4, "stable_charges": [1, 0, -1], "transition_levels": [{"charges": "+1/0", "above_valence_band_eV": 1.47, "below_conduction_band_eV": 3.93}, {"charges": "0/-1", "above_valence_band_eV": 2.77, "below_conduction_band_eV": 2.63}], "formation_energy_with_fermi_level_at_valence_band_top_eV": {"+1": null, "0": 2.18, "-1": 4.95}, "formation_energy_with_fermi_level_in_mid_gap_eV": 2.18, "growth_for_these_energies": {"favours_the_defect": "most", "chemical_potentials_from_elements_at_0_K_eV": {"Zr": -15.9, "Bi": -7.18}, "in_equilibrium_with": ["F₂ gas at 1000 K and 1 bar", "solid CsZrF₅ (structure by analogy)"]}, "unpaired_electrons": {"+1": null, "0": 1, "-1": 0}, "capture_of_a_carrier": {"charge_before": -1, "captures": "hole", "zero_phonon_line_eV": 2.77, "relaxation_energy_eV": null, "mean_phonon_energy_meV": null, "huang_rhys_factor": null, "classical_barrier_to_nonradiative_capture_eV": null, "emission_peak_if_radiative_eV": null, "emission_width_at_300_K_eV": null}}, "structure": {"cell": {"a": 7.975, "c": 8.173}, "sites": [["Cs", "3a", 0, 0, 0], ["Bi", "3b", 0, 0, 0.5], ["F", "18f", 0.0503, 0.2229, 0.6456]], "relaxed_in": "r²SCAN", "starting_structure": "a measured one from the Crystallography Open Database"}, "ground_state": {"method": "r²SCAN", "program": "our DFT code", "energy_above_hull_meV_per_atom": 0, "magnetic_order": "none"}, "notes_on_the_results": {"notes": ["Aligned by the mean electrostatic potential, HSE06's valence-band top lies 1.10 eV below r²SCAN's, and its conduction-band bottom 0.41 eV above r²SCAN's, whose gap is 3.89 eV with the supercell's settings. These values leave out spin–orbit coupling, which widens the ground state's gap by 0.02 eV. Unless it is said below, a deep level stays put while those edges move, so its depth changes by that edge's shift.", "The formation energies and levels are from single points in our DFT code with r²SCAN, at the same k-point, on the structures that VASP relaxed: the perfect cell's and the defect's at charges of +1, 0 and −1. The elements' energies are our DFT code's too, as the chemical potentials are. The structures, the spins, the orbitals that decide which states count and the relaxation that follows a capture are VASP's. So are r²SCAN's own gap and band edges above, and the energy by which the perfect crystal traps a carrier, which therefore compares only roughly with the energies here.", "At a charge of −1, it has 6 F at 2.03 Å, where Bi had 6 F at 2.01 Å. At a charge of 0, with one unpaired electron and 98% of the atoms' spin on two F, it has 6 F at 1.94 to 2.18 Å, where Bi had 6 F at 2.01 Å, and lies 0.4 Å off the site. At a charge of +1, it has 5 F at 1.92 to 2.23 Å, where Bi had 6 F at 2.01 Å (of which 2 F are now 3.22 to 3.27 Å away), and lies 1.2 Å off the site, and one F atom has moved 1.3 Å off its site, and two F have formed a bond of 1.44 Å.", "At a charge of −1 the defect can capture a hole from the valence-band top, which frees 2.77 eV. The energy that the atoms then give to phonons is uncertain, since before they move the captured carrier may lie partly in a band, so it isn't given, and nor is what follows from it. Any error in HSE06's gap passes into these energies. Transitions within Zr's own d or f shells weren't calculated. The hole is taken from its band's edge, though by this method it first traps itself in this crystal, by 1.51 eV, which would lower the zero-phonon line by as much.", "At a charge of +1 at least one starting structure didn't settle, or rearranged the whole cell, and is left out. Where Zr has a partly filled d or f shell, its levels are less sure, since r²SCAN misplaces such a shell.", "F₂ is taken as no richer than at 1000 K and 1 bar, and all else is at 0 K. With the Fermi level less than 0.44 eV below the conduction-band bottom its energy is below zero, so it would form until it had pushed the Fermi level back.", "By this method, the last hole at a charge of +1 is bound hardly more deeply, if at all, than one that traps itself in the perfect crystal, which gains 1.51 eV with its self-interaction avoided. So it may belong or pass to the host, and that charge may not be stable. This Zr has no valence electron left to give once the defect's charge is −1, so at +1 the further holes are on the host's atoms. Only the nearest neighbours are listed, so longer bonds may be left out. In such a compound of Bi, HSE06's gap may be too wide as well as too narrow, and the levels' depths err with it. The edges' error also passes into the formation energies of charged states, and of those with a shallow or localised carrier.", "With two or more holes, this defect may have a lower structure than the search found, since the atoms around it can then bond or move in more ways than were tried. So the values that this is likeliest to change aren't given, and the others are for the structures that were found."]}, "run_times": {"this_property": ["Our DFT code, r²SCAN single point (8 atoms, 81 k-points): 3 s on 4 vCPUs (AMD EPYC 9R45).", "Our DFT code, HSE06 single point with band energies (8 atoms, 54 k-points, bands at 1 k-point): 17 s on 16 vCPUs (Intel Xeon).", "Our DFT code, r²SCAN single point with band energies (8 atoms, 128 k-points, bands at 4 k-points): 7 s on 4 vCPUs (Intel Xeon).", "Our DFT code, r²SCAN DFPT Γ-point phonons, permittivity and Born charges with their ground state (8 atoms, 81 k-points, further k-points of its own for the field's response): 14 s on 16 vCPUs (AMD EPYC).", "pydefect, finite-size charge corrections, 12 runs: 2 to 3 s each on 4 vCPUs, summing to 27 s.", "Our DFT code, r²SCAN single point, 4 runs (48 atoms, 1 k-point): from 35 s to 60 s (spin-polarised) on 4 vCPUs (Intel Xeon), summing to 2.9 min.", "Its runs, timed or not, include those on the perfect crystal, and any on an element, but not those behind its hull of competing phases."]}}